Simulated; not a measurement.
{"film": "amorphous In–Ga–Zn oxide (In:Ga:Zn = 3:1:2)", "defect": "an oxygen vacancy", "method": "Plane-wave PAW DFT in VASP 6.6.1, with the potentials In_d, Ga_d_GW, Zn, O and H, at 450 eV, in a periodic amorphous cell of about 72 metal atoms, made self-consistent at the one k-point (¼, ¼, ¼). Each run begins with a rough one in PBEsol, which in a charged cell gives a BRMIX warning, as it starts from neutral atoms. Every run is a single point at a structure that r²SCAN relaxed in our DFT code, in a cell that a learned potential had quenched. A defect's structure is a minimum from a search about one site. It needn't be the lowest there, nor its charge the stable one. The cell has one defect for about 100 O, and a uniform background cancels any charge. Its O are matched to the perfect film's by the least movement, which also names any vacant site, and a distance from the defect is from the nearest of that site and its H. r²SCAN and LAK are meta-GGAs, and HSE06 is a screened hybrid. A quadrupole coupling, as NMR sees it, is C_Q = eQV_zz/h, where V_zz is the largest principal value in size of the electric field gradient at the nucleus, with the atoms at rest and no spin. η is that tensor's asymmetry, from 0 to 1, and near 1 the sign of C_Q means little. Q is 2.85783 for ²H, −25.58 for ¹⁷O, 772 for ¹¹⁵In, 107 for ⁷¹Ga and 122 for ⁶⁷Zn, in mb (Pyykkö, Mol. Phys. 116, 1328, 2018), the last good to 8%. The cores are frozen, so their polarisation is left out. The atoms described are any H, any hydroxyl's O, the nearest metal to any H on metal and, where electrons are trapped, the nearby metal or pair of metals whose spheres gain most s electrons in r²SCAN. Beside an H, those must also match the metals that hold the electrons in our DFT code. If that leaves no O or no metal, the most changed one is added, which is that within 4 Å whose 1s level the defect moves most, up or down. In, Ga and Zn count as bonded to O within 2.65, 2.35 and 2.5 Å, and to H within 2.45, 2.2 and 2.25, and H to O within 1.3.", "film's_making": "The film is modelled by 7 cubic, periodic and stoichiometric cells of 168 atoms, with no surface and no hydrogen of their own. A learned potential cooled each from a melt, at 10 K/ps from 1,900 to 700 K, at no pressure. 1 more of this film's cells was dropped for beginning to crystallise. r²SCAN relaxed the cells to zero pressure, though a cube keeps a shear stress of about 1 GPa, and aged them: it put a vacancy (neutral, and +2) or a proton at each O, or a hydride beside each metal atom, relaxed, undid that and relaxed again, and kept any form that was over 0.04 eV lower with no O–O or metal–metal bond. A wider search can still find lower ones. A sputtered or ALD film isn't made so, and its structure may differ.", "known_errors": "Against PySCF's r²SCAN with all electrons in 11 small molecules, the gradients at In, Ga and Zn were on average 10 to 12% too small with the usual potentials, and 2 to 4% with semicore ones, which free the next s and p shells. With either they were about 4% too small at O, and 3% too large at H. In four cells of amorphous InGaZnO₄, semicore potentials raised In's by 10%, Ga's by 9% and Zn's by 4%. No value here is corrected for that. In five defects' cells with the usual potentials, a cutoff of 600 eV or four k-points moved an element's in r²SCAN by under 1% on average. No larger cell was tried, and no second code has repeated a film.", "lab_check": "Against seven measured couplings of Zn, Ga and O in crystalline oxides and hydroxides, r²SCAN's median miss was 20%, which misses our bar of 15%, LAK's 20% and HSE06's 18%. r²SCAN's were 20 to 26% too small at three Ga, 43% at the one Zn, and up to 17% too large at three O. With semicore potentials, which we tried afterwards, its median miss was 18%. We found none at In or H, or in a film.", "series": "Quadrupole couplings: oxygen vacancies in amorphous In–Ga–Zn oxide (In:Ga:Zn = 3:1:2)", "cell": {"name": "cell 3, site 82", "atoms_with_no_defect": "In36 Ga12 Zn24 O96", "side_Å": 13.04, "film's_density_g/cm³": 6.19}, "charge": "+2", "metals_about_the_vacant_site_in_the_perfect_film": "In3", "atoms_within_4_Å_of_the_defect_or_described_below,_by_their_numbers_in_this_cell,_xyz_in_Å": "the vacant site: 0.00 0.00 0.00; O 102: -1.54 0.16 0.90; In 35: 0.07 1.40 1.58; In 15: -1.88 0.28 -1.10; O 124: 2.17 -1.17 -0.67; O 96: 1.22 -0.21 2.24; O 80: -0.35 1.24 -2.24; In 18: 1.33 -0.09 -2.22; In 26: 1.55 -1.95 1.12; O 72: 1.67 2.45 0.56; O 92: -2.14 -2.01 -1.23; O 93: -0.08 -1.39 -3.17; O 99: -0.10 -3.14 1.54; O 94: -1.01 3.24 0.99; Zn 61: -3.08 -0.91 1.52; O 75: 2.60 1.51 -2.20; In 11: -1.63 -3.41 0.18; O 148: -2.95 2.18 -1.18; Ga 40: 3.00 2.48 -0.67", "nuclei": [{"nucleus": "¹⁷O of atom 80", "is": "the most changed O within 4 Å", "neighbours_(and_how_many_O_each_metal_has)": "Ga at 1.91 Å (4 O), In at 2.14 Å (5 O), In at 2.14 Å (5 O)", "from_the_defect_Å": 2.58, "in_the_perfect_film": "Ga at 1.85 Å (4 O), In at 2.19 Å (6 O), In at 2.28 Å (6 O), In at 2.36 Å (6 O)", "moved_from_there_Å": 0.28, "in_the_perfect_film_in_r²SCAN": {"C_Q_MHz": -4.04, "η": 0.54}, "C_Q_MHz": {"r²SCAN": -4.63, "LAK": -4.47, "HSE06": -4.79}, "η": {"r²SCAN": 0.96, "LAK": 0.9, "HSE06": 1.0}}, {"nucleus": "¹¹⁵In of atom 18", "is": "the most changed metal within 4 Å", "neighbours": "O at 2.05, 2.06, 2.14, 2.14 and 2.20 Å; nearest metal In at 3.23 Å", "from_the_defect_Å": 2.59, "in_the_perfect_film": "O at 2.08, 2.08, 2.17, 2.19, 2.20 and 2.53 Å; nearest metal In at 3.22 Å", "moved_from_there_Å": 0.39, "in_the_perfect_film_in_r²SCAN": {"C_Q_MHz": 209, "η": 0.41}, "C_Q_MHz": {"r²SCAN": 251, "LAK": 248, "HSE06": 263}, "η": {"r²SCAN": 0.16, "LAK": 0.17, "HSE06": 0.15}}], "other_atoms_within_4_Å": {"columns": "the atom (and its neighbours), its distance from the defect in Å, C_Q in MHz in the perfect film in r²SCAN, the same here in r²SCAN, LAK and HSE06, and η here in r²SCAN", "rows": ["O 102 (In2Zn, was In3Zn) 1.79 -2.72 5.52 5.10 5.82 0.08", "In 35 (5 O) 2.12 148 201 199 214 0.79", "In 15 (5 O, was 6 O) 2.20 -279 -325 -322 -345 0.56", "O 124 (In3) 2.55 4.84 5.99 5.49 6.31 0.15", "O 96 (In2Zn) 2.56 2.90 5.06 4.55 5.33 0.42", "In 26 (5 O) 2.73 210 119 118 126 0.86", "O 72 (In2Ga) 3.01 5.23 5.63 5.20 5.88 0.96", "O 92 (In4) 3.18 1.94 1.86 1.67 2.01 0.78", "O 93 (In4) 3.46 3.45 4.05 3.80 4.24 0.43", "O 99 (In4) 3.50 -2.74 -2.50 -2.27 -2.65 0.62", "O 94 (In2Zn2) 3.54 -1.83 -2.00 -1.93 -2.06 0.79", "Zn 61 (4 O) 3.55 31.2 24.4 24.9 24.9 0.60", "O 75 (In2Ga) 3.73 5.10 4.82 4.51 5.04 0.04", "In 11 (5 O) 3.78 -130 -83 -82 -88 0.96", "O 148 (In2Zn2) 3.85 -1.22 1.97 1.82 2.10 0.92", "Ga 40 (4 O) 3.95 -16.2 -18.0 -18.1 -18.9 0.08"]}, "run_times": ["r²SCAN ground state, with core levels and field gradients, in VASP, 2 runs (167 to 168 atoms): 530 to 985 s each on 16 vCPUs (AMD EPYC, Intel Xeon).", "LAK ground state, with core levels and field gradients, in VASP (167 atoms): 812 s on 16 vCPUs (AMD EPYC).", "HSE06 ground state, with core levels and field gradients, in VASP (167 atoms): 4,390 s on 16 vCPUs (AMD EPYC)."]}